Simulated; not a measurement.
{"formula": "CeP2", "space_group": "Cc", "property": "orbital make-up of the electronic states", "method": {"name": "r²SCAN, with Löwdin's projections of the states", "program": "our DFT code", "known_error": "In our tests on 61 crystals, our DFT code and VASP agreed within 0.05 eV on a centre and 1 point on a share nine times in ten, but another choice of orbitals often changes a share by 10 to 60% of itself, and typically moves a centre by 0.1 eV, or by 0.3 for an early metal's d and 0.7 for a metal's p."}, "notes": ["Our DFT code projects the states on free atoms' orbitals, made orthogonal by Löwdin's method, and our own script averages over energy, so counts and shares are approximate.", "A shell's centre is the mean energy of the middle 80% of its filled states, over all its element's atoms, and its marks are the means around their 10% and 90% points. Its count includes its share of the bonds, so a formally empty shell has one too.", "Energies are from the valence-band top, and states are counted down to −12 eV, or −17 for Ce 5d and P 3p. A shell may have gaps between its marks, so its centre is a mean and needn't be a level. Weight in a distant band can pull a mark far out, and the centre too.", "The shares of the highest filled and the lowest empty state are means over any states that are degenerate with them. Those within 0.3 eV can differ, since a flatter band nearby can outweigh that state.", "The rest of the states lies in shells that aren't named, such as most elements' outer s, or in no orbital, as between the atoms. Most metals' empty p shells aren't projected on, so their neighbours' counts and shares take in part of that weight.", "The d shell of Ce is wide enough to take in part of the neighbours' states, so its weight in the filled states can be too high.", "These states are calculated without spin–orbit coupling, which would split Ce 4f.", "The remaining notes are on the crystal's structure and ground state.", "r²SCAN leaves the 4f electron of trivalent Ce at the Fermi level, which can make an insulator a metal. A partly filled 4f shell has several states in r²SCAN, and a calculation can end in one that is up to 0.1 eV per atom above the lowest.", "In our tests on intermetallic compounds and pnictides of trivalent Ce, HSE06 closed so narrow a gap in about half, and widened it in most others. So the gap in r²SCAN can be too wide as well as too narrow, and the crystal may be a metal.", "r²SCAN can choose the wrong magnetic order, or give one to a crystal that really has none."], "caution": "The crystal's structure or ground state is in some doubt; see the notes after the results.", "structure": {"cell": {"a": 12.41, "b": 13.841, "c": 8.743, "beta": 134.76}, "sites": [["Ce", "4a", 0, 0.0417, 0], ["Ce", "4a", 0.0724, 0.2731, 0.2998], ["Ce", "4a", 0.2776, 0.3084, 0.9049], ["Ce", "4a", 0.395, 0.0388, 0.1986], ["P", "4a", 0.0985, 0.1216, 0.7922], ["P", "4a", 0.1897, 0.3715, 0.1393], ["P", "4a", 0.2095, 0.4667, 0.3726], ["P", "4a", 0.2162, 0.1277, 0.6858], ["P", "4a", 0.2906, 0.1301, 0.3876], ["P", "4a", 0.3624, 0.255, 0.3196], ["P", "4a", 0.3639, 0.3841, 0.6738], ["P", "4a", 0.4633, 0.1323, 0.9738]], "relaxed_in": "r²SCAN", "starting_structure": "a calculated one from the Materials Project"}, "values": {"filled_shells": {"Ce 5d": {"electrons_per_atom": 2.0, "centre_eV": -3.63, "lower_mark_eV": null, "upper_mark_eV": -1.3}, "Ce 4f": {"electrons_per_atom": 1.2, "centre_eV": -0.43, "lower_mark_eV": -2.2, "upper_mark_eV": -0.1}, "P 3p": {"electrons_per_atom": 3.5, "centre_eV": -3.45, "lower_mark_eV": -7.3, "upper_mark_eV": -1.4}}, "shares_within_0.3_eV_of_the_valence_band_top_percent": {"Ce 4f": 90, "P 3p": 4, "Ce 5d": 4, "the rest": 1}, "shares_within_0.3_eV_of_the_conduction_band_bottom_percent": {"Ce 4f": 47, "Ce 5d": 28, "P 3p": 17, "the rest": 8}, "shares_of_the_highest_filled_state_percent": {"Ce 4f": 91, "P 3p": 4, "Ce 5d": 4, "the rest": 1}, "shares_of_the_lowest_empty_state_percent": {"Ce 5d": 51, "P 3p": 28, "Ce 4f": 10, "the rest": 10}, "other_spins_edge_below_the_valence_band_top_eV": 0.73, "other_spins_edge_above_the_conduction_band_bottom_eV": 0.02, "top_and_bottom_have_opposite_spins": true}, "ground_state": {"method": "r²SCAN", "program": "our DFT code", "energy_above_hull_meV_per_atom": 0, "magnetic_order": "ferromagnetic", "kind_of_order_is_decided_in_this_method": false}, "notes_on_the_results": {"notes": ["Part of Ce 5d lies far down, among the s bands, which pull its lower mark down to −10.2 eV, so that isn't given as a value.", "The remaining notes are on the crystal's structure and ground state.", "The magnetic order is undecided, since the lowest states are too close to rank with confidence."]}, "run_times": {"this_property": ["Our DFT code, r²SCAN single point with density of states, with its SCF unconverged (24 atoms, 5×5×5 k-mesh, 8×8×8 k-mesh for the density of states, spin-polarised): 12 min on 16 vCPUs (AMD EPYC).", "Our DFT code, r²SCAN single point with density of states (24 atoms, 5×5×5 k-mesh, 8×8×8 k-mesh for the density of states, spin-polarised): 21 min on 32 vCPUs (AMD EPYC).", "Together these used 14 vCPU-hours."]}}